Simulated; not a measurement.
{"formula": "NaYGeO4", "space_group": "Pnma", "property": "phonon spectrum", "method": {"name": "harmonic phonons by finite displacements in r²SCAN", "program": "The DFT code for the forces and phonopy 4.13 for the interpolation, with our own scripts for the force constants and sums", "known_error": "In our tests of r²SCAN on insulators without moments, the highest optical frequency at Γ, without any longitudinal shift, was typically 1.3% from the measured one (91 crystals) and the entropy at 298 K 1.2% (62), with nine in ten within about 6 and 4%, but one soft polar mode was 30% too low."}, "notes": ["The force constants are from frozen waves at 8 distinct wavevectors, on a superlattice that is at least 10 Å across.", "The LO–TO splitting is from Born charges and ε∞ found by perturbation theory with r²SCAN.", "The optical frequencies at Γ are without the shift of the longitudinal modes.", "The sums over the modes are given whether or not the crystal survives to each temperature, and leave out anharmonicity and thermal expansion.", "An instability between the calculated wavevectors could be missed, as could a weak one to a uniform strain.", "The Debye temperature is that of a Debye spectrum with the same mean frequency, and can lie far from the usual one, which rests on the sound waves.", "The dispersion's lines are in the reciprocal axes of the conventional cell, and run from Γ up to the wave that doubles the primitive cell. A point with * is interpolated, which is least sure for the lowest branches, and can make a real mode imaginary. At ζ = 0 the longitudinal modes have their shift for that direction.", "Wavevectors q are in the reciprocal axes of the conventional cell.", "The remaining notes are on the crystal's structure and ground state.", "The gap in r²SCAN is typically 20 to 30% too narrow, by our tests."], "values": {"has_imaginary_modes": false, "highest_frequency_cm-1": 854, "optical_frequencies_at_gamma_cm-1": [76, 83, 91, 118, 118, 121, 128, 130, 132, 152, 152, 154, 161, 161, 163, 168, 172, 175, 176, 190, 191, 196, 201, 202, 202, 202, 207, 211, 234, 236, 249, 249, 251, 252, 258, 262, 271, 280, 281, 284, 295, 296, 302, 311, 311, 318, 332, 365, 367, 368, 373, 377, 384, 395, 396, 410, 415, 420, 423, 425, 455, 457, 462, 508, 540, 645, 645, 646, 647, 703, 708, 729, 730, 760, 767, 775, 780, 784, 786, 798, 839], "highest_longitudinal_frequency_at_gamma_cm-1": 854, "frequencies_at_zone_boundary_cm-1": {"q = (1/2, 0, 0)": [47, 47, 49, 49, 91, 91, 105, 105, 130, 130, 130, 130, 144, 144, 149, 149, 171, 171, 178, 178, 180, 180, 182, 182, 190, 190, 204, 204, 207, 207, 224, 224, 246, 246, 253, 253, 258, 258, 266, 266, 280, 280, 287, 287, 305, 305, 323, 323, 324, 324, 370, 370, 370, 370, 390, 390, 401, 401, 418, 418, 424, 424, 446, 446, 460, 460, 539, 539, 645, 645, 647, 647, 706, 706, 736, 736, 771, 771, 782, 782, 790, 790, 841, 841], "q = (0, 1/2, 0)": [81, 81, 82, 82, 98, 98, 111, 111, 127, 127, 133, 133, 149, 149, 157, 157, 161, 161, 173, 173, 182, 182, 183, 183, 207, 207, 221, 221, 228, 228, 231, 231, 231, 231, 249, 249, 259, 259, 261, 261, 278, 278, 280, 280, 288, 288, 300, 300, 349, 349, 351, 351, 376, 376, 378, 378, 411, 411, 413, 413, 430, 430, 441, 441, 489, 489, 500, 500, 670, 670, 679, 679, 712, 712, 737, 737, 764, 764, 777, 777, 785, 785, 812, 812], "q = (1/2, 1/2, 0)": [87, 87, 87, 87, 94, 94, 94, 94, 137, 137, 137, 137, 156, 156, 156, 156, 161, 161, 161, 161, 183, 183, 183, 183, 209, 209, 209, 209, 230, 230, 230, 230, 244, 244, 244, 244, 261, 261, 261, 261, 278, 278, 278, 278, 294, 294, 294, 294, 350, 350, 350, 350, 378, 378, 378, 378, 418, 418, 418, 418, 428, 428, 428, 428, 496, 496, 496, 496, 674, 674, 674, 674, 718, 718, 718, 718, 776, 776, 776, 776, 800, 800, 800, 800], "q = (0, 0, 1/2)": [89, 89, 94, 94, 95, 95, 98, 98, 116, 116, 126, 126, 149, 149, 152, 152, 158, 158, 166, 166, 171, 171, 183, 183, 195, 195, 211, 211, 218, 218, 227, 227, 233, 233, 237, 237, 240, 240, 279, 279, 285, 285, 291, 291, 295, 295, 304, 304, 324, 324, 359, 359, 367, 367, 391, 391, 397, 397, 402, 402, 415, 415, 455, 455, 496, 496, 531, 531, 645, 645, 646, 646, 707, 707, 726, 726, 763, 763, 776, 776, 814, 814, 823, 823], "q = (1/2, 0, 1/2)": [89, 89, 93, 93, 94, 94, 98, 98, 100, 100, 141, 141, 155, 155, 156, 156, 163, 163, 166, 166, 166, 166, 180, 180, 186, 186, 212, 212, 218, 218, 222, 222, 240, 240, 240, 240, 240, 240, 276, 276, 286, 286, 288, 288, 294, 294, 302, 302, 325, 325, 358, 358, 371, 371, 393, 393, 397, 397, 402, 402, 415, 415, 453, 453, 496, 496, 531, 531, 645, 645, 646, 646, 712, 712, 720, 720, 767, 767, 772, 772, 813, 813, 825, 825], "q = (1/2, 1/2, 1/2)": [96, 96, 96, 96, 120, 120, 120, 120, 133, 133, 133, 133, 149, 149, 149, 149, 156, 156, 156, 156, 178, 178, 178, 178, 195, 195, 195, 195, 226, 226, 226, 226, 243, 243, 243, 243, 256, 256, 256, 256, 284, 284, 284, 284, 290, 290, 290, 290, 343, 343, 343, 343, 378, 378, 378, 378, 408, 408, 408, 408, 441, 441, 441, 441, 502, 502, 502, 502, 669, 669, 669, 669, 708, 708, 708, 708, 770, 770, 770, 770, 815, 815, 815, 815], "q = (0, 1/2, 1/2)": [106, 106, 106, 106, 114, 114, 126, 126, 126, 126, 132, 132, 142, 142, 143, 143, 152, 152, 168, 168, 169, 169, 183, 183, 187, 187, 206, 206, 211, 211, 234, 234, 237, 237, 242, 242, 257, 257, 262, 262, 279, 279, 285, 285, 286, 286, 304, 304, 338, 338, 349, 349, 377, 377, 378, 378, 401, 401, 407, 407, 435, 435, 454, 454, 492, 492, 508, 508, 669, 669, 670, 670, 699, 699, 719, 719, 764, 764, 775, 775, 812, 812, 817, 817]}, "dispersion_cm-1": {"(ζ, 0, 0)": {"ζ = 0": [0, 0, 0, 76, 83, 91, 118, 118, 121, 128, 130, 132, 152, 152, 154, 161, 161, 168, 169, 172, 176, 178, 190, 191, 196, 201, 202, 202, 203, 207, 211, 234, 236, 249, 249, 251, 252, 258, 264, 278, 280, 281, 284, 295, 296, 302, 311, 318, 332, 339, 365, 368, 373, 377, 384, 395, 396, 410, 415, 420, 420, 423, 437, 455, 457, 462, 538, 540, 645, 645, 646, 647, 703, 708, 729, 749, 760, 775, 780, 783, 784, 798, 839, 842], "ζ = 1/4*": [25, 25, 45, 66, 73, 97, 112, 126, 126, 128, 130, 131, 132, 148, 155, 156, 169, 169, 174, 174, 178, 178, 187, 188, 191, 193, 201, 204, 208, 208, 217, 231, 239, 249, 250, 253, 254, 259, 262, 275, 279, 280, 285, 291, 299, 309, 310, 320, 330, 334, 366, 369, 372, 374, 386, 394, 397, 408, 413, 421, 421, 424, 439, 452, 458, 461, 539, 540, 645, 645, 646, 647, 704, 708, 731, 744, 765, 774, 781, 783, 786, 795, 840, 842], "ζ = 1/2": [47, 47, 49, 49, 91, 91, 105, 105, 130, 130, 130, 130, 144, 144, 149, 149, 171, 171, 178, 178, 180, 180, 182, 182, 190, 190, 204, 204, 207, 207, 224, 224, 246, 246, 253, 253, 258, 258, 266, 266, 280, 280, 287, 287, 305, 305, 323, 323, 324, 324, 370, 370, 370, 370, 390, 390, 401, 401, 418, 418, 424, 424, 446, 446, 460, 460, 539, 539, 645, 645, 647, 647, 706, 706, 736, 736, 771, 771, 782, 782, 790, 790, 841, 841]}, "(0, ζ, 0)": {"ζ = 0": [0, 0, 0, 76, 83, 91, 118, 119, 121, 128, 130, 132, 152, 152, 154, 161, 161, 163, 172, 175, 176, 184, 190, 191, 198, 201, 202, 202, 203, 207, 211, 234, 236, 249, 251, 252, 258, 259, 262, 271, 280, 281, 284, 296, 299, 302, 311, 311, 332, 338, 365, 367, 368, 373, 377, 395, 396, 410, 415, 420, 423, 425, 455, 457, 462, 464, 508, 540, 645, 646, 647, 703, 708, 729, 730, 746, 760, 767, 775, 780, 784, 786, 798, 839], "ζ = 1/4*": [41, 44, 72, 89, 96, 102, 105, 117, 117, 130, 132, 134, 140, 154, 160, 162, 163, 169, 170, 170, 176, 186, 189, 190, 194, 201, 205, 205, 211, 219, 227, 233, 235, 244, 244, 258, 260, 261, 266, 266, 274, 277, 283, 289, 294, 299, 304, 306, 331, 341, 363, 372, 372, 375, 377, 378, 402, 413, 414, 418, 421, 431, 447, 452, 473, 475, 502, 525, 655, 657, 662, 697, 707, 724, 732, 743, 762, 766, 775, 779, 784, 785, 801, 829], "ζ = 1/2": [81, 81, 82, 82, 98, 98, 111, 111, 127, 127, 133, 133, 149, 149, 157, 157, 161, 161, 173, 173, 182, 182, 183, 183, 207, 207, 221, 221, 228, 228, 231, 231, 231, 231, 249, 249, 259, 259, 261, 261, 278, 278, 280, 280, 288, 288, 300, 300, 349, 349, 351, 351, 376, 376, 378, 378, 411, 411, 413, 413, 430, 430, 441, 441, 489, 489, 500, 500, 670, 670, 679, 679, 712, 712, 737, 737, 764, 764, 777, 777, 785, 785, 812, 812]}, "(0, 0, ζ)": {"ζ = 0": [0, 0, 0, 76, 83, 91, 118, 118, 121, 128, 130, 132, 152, 152, 154, 161, 161, 163, 168, 172, 175, 180, 190, 191, 196, 201, 202, 202, 203, 207, 211, 234, 249, 249, 251, 252, 253, 258, 262, 271, 281, 284, 292, 295, 296, 311, 311, 311, 318, 332, 365, 367, 368, 373, 377, 384, 396, 408, 410, 415, 421, 423, 425, 455, 462, 508, 536, 540, 645, 645, 646, 647, 703, 708, 730, 737, 760, 767, 780, 784, 786, 798, 816, 854], "ζ = 1/4*": [50, 53, 84, 87, 88, 97, 109, 111, 119, 122, 123, 128, 145, 145, 148, 157, 163, 167, 170, 172, 176, 178, 185, 189, 190, 191, 203, 208, 209, 211, 217, 228, 243, 243, 245, 249, 250, 255, 267, 272, 277, 286, 290, 295, 296, 305, 308, 311, 318, 326, 359, 366, 369, 370, 382, 389, 398, 398, 405, 411, 413, 421, 437, 460, 475, 506, 535, 536, 645, 646, 646, 647, 704, 709, 725, 734, 761, 765, 776, 781, 800, 808, 815, 842], "ζ = 1/2": [89, 89, 94, 94, 95, 95, 98, 98, 116, 116, 126, 126, 149, 149, 152, 152, 158, 158, 166, 166, 171, 171, 183, 183, 195, 195, 211, 211, 218, 218, 227, 227, 233, 233, 237, 237, 240, 240, 279, 279, 285, 285, 291, 291, 295, 295, 304, 304, 324, 324, 359, 359, 367, 367, 391, 391, 397, 397, 402, 402, 415, 415, 455, 455, 496, 496, 531, 531, 645, 645, 646, 646, 707, 707, 726, 726, 763, 763, 776, 776, 814, 814, 823, 823]}}, "density_of_states": {"bin_width_cm-1": 50, "percent_of_modes": [0, 5, 12, 13, 12, 12, 5, 8, 8, 3, 2, 0, 1, 4, 5, 6, 4]}, "mean_frequency_cm-1": 350, "mean_frequency_by_element_cm-1": {"Na": 202, "Y": 191, "Ge": 298, "O": 440}, "debye_temperature_of_the_mean_frequency_K": 671, "widest_gap_cm-1": 105, "branch_groups": [{"branches": 68, "range_cm-1": [0, 540], "kinetic_energy_percent": {"O": 50, "Na": 18, "Y": 18, "Ge": 15}}, {"branches": 8, "range_cm-1": [645, 749], "kinetic_energy_percent": {"O": 86, "Ge": 14}}, {"branches": 8, "range_cm-1": [760, 854], "kinetic_energy_percent": {"O": 89, "Ge": 11}}], "zero_point_energy_meV_per_atom": 65.1, "vibrational_free_energy_meV_per_atom": {"50 K": 65, "100 K": 63, "200 K": 54, "298 K": 37, "600 K": -52, "1000 K": -226}, "vibrational_entropy_J_per_K_mol_atoms": {"50 K": 1.1, "100 K": 4.9, "200 K": 13.3, "298 K": 20.3, "600 K": 35.3, "1000 K": 47.5}, "isochoric_heat_capacity_J_per_K_mol_atoms": {"50 K": 2.9, "100 K": 8.5, "200 K": 15.7, "298 K": 19.3, "600 K": 23.1, "1000 K": 24.2}, "isochoric_specific_heat_at_298_K_J_per_g_K": 0.543, "mean_on_site_force_constant_N_per_m": {"Na": 61, "Y": 238, "Ge": 592, "O": 227}, "rms_displacement_along_one_axis_at_298_K_Å": {"Na": 0.109, "Y": 0.07, "Ge": 0.07, "O": 0.089}, "rms_displacement_along_one_axis_at_0_K_Å": {"Na": 0.064, "Y": 0.035, "Ge": 0.036, "O": 0.058}, "rms_displacement_by_axis_at_298_K_Å": {"Na": {"a": 0.118, "b": 0.107, "c": 0.101}, "Y": {"a": 0.067, "b": 0.07, "c": 0.072}, "Ge": {"a": 0.068, "b": 0.075, "c": 0.067}, "O": {"a": 0.088, "b": 0.093, "c": 0.086}}}, "structure": {"cell": {"a": 11.407, "b": 6.445, "c": 5.262}, "sites": [["Na", "4a", 0, 0, 0], ["Y", "4c", 0.2226, 0.25, 0.4979], ["Ge", "4c", 0.4037, 0.25, 0.0569], ["O", "4c", 0.0461, 0.25, 0.3226], ["O", "4c", 0.3906, 0.25, 0.7297], ["O", "8d", 0.1726, 0.5423, 0.7098]], "relaxed_in": "r²SCAN", "starting_structure": "a calculated one from the Materials Project"}, "ground_state": {"method": "r²SCAN", "program": "dft", "energy_above_hull_meV_per_atom": 0, "magnetic_order": "none"}, "notes_on_the_results": {"notes": ["The zone's boundary is listed only where a wave doubles the cell. The softest mode there has 40% of its kinetic energy on Y, 29% on Ge and 23% on O, and moves the atoms mostly along b."]}, "run_times": {"this_property": ["r²SCAN single point (28 atoms, 32 k-points): 22 s on 4 vCPUs (AMD EPYC).", "r²SCAN single point, 114 runs: from 9 s (28 atoms, 32 k-points) to 29 s (56 atoms, 16 k-points) on 16 vCPUs, summing to 31 min.", "r²SCAN DFPT permittivity and Born charges with their ground state (28 atoms, 24 k-points, further k-points of its own for the field's response): 21 s on 16 vCPUs (AMD EPYC).", "phonopy, phonon spectrum and thermal properties from given force constants (28 atoms): 5 s on 4 vCPUs (AMD EPYC).", "phonopy, phonon density of states from given force constants (28 atoms): 3 s on 4 vCPUs (AMD EPYC).", "phonopy, phonon dispersion from given force constants (28 atoms): 2 s on 4 vCPUs (AMD EPYC).", "Together these used 8.3 vCPU-hours."]}}